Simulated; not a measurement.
{"formula": "PtCd4", "space_group": "Im-3m", "property": "optical response and colour of a metal", "method": {"name": "r²SCAN", "program": "dft", "known_error": "In our tests on 21 metals, its reflectance near 633 nm missed the measured one by 4 percentage points in the median, but by 19 to 28 in copper, TiN and AuAl₂, and in an earlier test by 38 in VN."}, "notes": ["The spectrum is that of independent particles, without local fields or spin–orbit coupling. The free electrons' damping isn't calculated, but taken as 0.1 eV. The transitions between bands are smeared by 0.1 eV, and their lifetimes, which would smooth peaks and dips, are left out.", "A reflectance is a flat surface's at normal incidence, and the colour is that of its mirror reflection in daylight. They and ε are means over polarisations. The film is free-standing and has that mean ε, and the sunlight is AM1.5G. The sphere is far smaller than the wavelength, and a value for a range is a mean over photon energy.", "The lowest plasmon is taken as the first energy at which ε₁ rises through zero with an ε₂ under 2, or under 5 if that zero is sharp. The strongest peak of energy loss can lie far higher. Over 8 eV ε₁ often grazes zero, so the plasmon can be many eV wide, and another zero could have counted. Its energy hasn't been tested against measurement."], "structure": {"cell": {"a": 6.227}, "sites": [["Pt", "2a", 0, 0, 0], ["Cd", "8c", 0.25, 0.25, 0.25]], "relaxed_in": "r²SCAN", "starting_structure": "a calculated one from the Open Quantum Materials Database"}, "values": {"unscreened_plasma_energy_of_free_electrons_eV": 2.57, "lowest_plasmon_eV": 8.44, "interband_onset_eV": null, "reflectance_percent": {"450 nm": 63, "550 nm": 69, "633 nm": 72, "650 nm": 72}, "permittivity_at_633_nm": {"ε1": -18, "ε2": 29}, "interband_ε2": {"0.5 eV": 4.7, "0.75 eV": 1.9, "1 eV": 8.7, "1.25 eV": 40, "1.5 eV": 68, "2 eV": 26, "3 eV": 8.8, "5 eV": 4.5}, "plasmonic_quality_−ε1/ε2_at_633_nm": 0.62, "colour_CIELAB": {"L*": 86, "a*": 1, "b*": 5, "C*": 6}, "sunlight_absorbed_by_an_opaque_piece_percent": 37, "daylight_through_a_10_nm_film_percent": 21, "absorption_of_a_small_sphere_in_water_um2_per_um3": {"400 to 700 nm": 16, "700 to 1350 nm": 1.6}, "mean_interband_ε2_from_800_to_2500_nm": 23}, "ground_state": {"method": "r²SCAN", "program": "dft", "energy_above_hull_meV_per_atom": 0, "magnetic_order": "none"}, "notes_on_the_results": {"notes": ["The mean ε₁ first rises through zero at 0.50 eV, but with an ε₂ of 10 that is too damped to count as a plasmon. The lowest zero that is sharp, or has little loss, is the plasmon at 8.44 eV.", "Up to 8 eV, the mean ε₂ of the transitions between bands has a local peak of 72 at 1.6 eV. It is already over 1 at 0.3 eV, the lowest energy that is looked at, so no onset is given. A clear window, in which it stays under 1 just above the plasmon, is looked for only where the plasmon lies under 5 eV.", "The absorption of a small sphere of it in water has no strong, clear peak between 0.5 and 5 eV, but rises to 118 μm² per μm³ by 5 eV. The sphere's plasmon needs ε₁ near −3.5 and a small ε₂."]}, "run_times": {"this_property": ["r²SCAN single point with independent-particle optics (5 atoms, 8×8×8 k-mesh, 91 bands, k·p interpolation between the k-points): 36 s on 4 vCPUs (Intel Xeon)."]}}